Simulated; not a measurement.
{"formula": "Rb2CaPd3F12", "space_group": "P-1", "property": "relaxed structure and formation energy", "method": {"name": "r²SCAN", "program": "dft", "known_error": "On oxides and halides in our tests, it missed measured formation enthalpies by 0.07 eV per atom and volumes by 1% on average. Its competing phases and elements may have used any of our builds. Put on one zero, their energies agreed within 0.13 meV per atom in nine of ten, but about one magnetic run in fifty ended in another state."}, "notes": ["A learned potential took the relaxation's first steps, and DFT finished it. No distortion of lower symmetry was looked for, except any that an order of spins or orbitals brings, so the crystal may be unstable against one.", "The hull is built from a list of measured and predicted phases of these elements, in the same method. Most of those were relaxed by a learned potential and then loosely by DFT, which in a few left the potential's cell as it was.", "In our tests the cohesive energies of 22 transition metals missed by 0.4 eV per atom on average, and a compound carries its elements' errors in proportion.", "A label such as Pd1 counts that element's sites, in the structure's order.", "The formation energy is relative to bcc Rb, fcc Ca, fcc Pd (ferromagnetic in r²SCAN, unlike the real metal; the moments lower that metal by about 10 meV per Pd atom) and F₂ molecules.", "Our list of phases has no other structure of this formula, so none was compared.", "Its gap is called direct or indirect in the zone of the magnetic cell, which is twice as large as the crystal's primitive cell and folds its bands.", "r²SCAN can choose the wrong magnetic order, or give one to a crystal that really has none."], "caution": "Some of these results are doubtful; see the notes after them.", "structure": {"cell": {"a": 6.998, "b": 7.396, "c": 7.599, "alpha": 117.51, "beta": 116.74, "gamma": 92}, "sites": [["Rb", "2i", 0.1116, 0.3284, 0.6836], ["Ca", "1a", 0, 0, 0], ["Pd", "1d", 0.5, 0, 0], ["Pd", "1f", 0.5, 0, 0.5], ["Pd", "1h", 0.5, 0.5, 0.5], ["F", "2i", 0.149, 0.9537, 0.2924], ["F", "2i", 0.188, 0.4377, 0.4093], ["F", "2i", 0.2214, 0.8001, 0.8797], ["F", "2i", 0.3482, 0.2264, 0.1443], ["F", "2i", 0.3621, 0.0059, 0.7114], ["F", "2i", 0.4503, 0.6602, 0.3395]], "relaxed_in": "r²SCAN", "before_relaxation": {"source": "a calculated one from the Alexandria database", "space_group": "R-3m", "cell": {"a": 8.07, "c": 17.72}, "sites": [["Rb", "6c", 0, 0, 0.3593], ["Ca", "3a", 0, 0, 0], ["Pd", "9d", 0.5, 0, 0.5], ["F", "18h", 0.1228, 0.8772, 0.1768], ["F", "18h", 0.1501, 0.8499, 0.9462]]}}, "values": {"formation_energy_eV_per_atom": -2.306, "energy_above_hull_meV_per_atom": 43, "cohesive_energy_eV_per_atom": 3.77, "band_gap_eV": 1.04, "gap_is_direct": false, "least_direct_gap_eV": 1.11, "density_g_per_cm3": 4.25, "volume_Å3_per_atom": 16.48, "magnetic_order": "antiferromagnetic", "kind_of_order_is_decided_in_this_method": false, "net_moment_μB_per_formula_unit": 0.0, "dimensions_of_bonding": 3, "is_polar": false, "nearest_neighbours_Å": {"Pd–F": 1.93, "Ca–F": 2.19, "Rb–F": 2.8}, "neighbours": {"Rb": "10 F at 2.80 to 3.59 Å [2 more F at 3.76 to 3.86 Å]", "Ca": "6 F (2 at 2.19, 2 at 2.36 and 2 at 2.37 Å) [CaF₆ octahedron, angles 69 to 111°; 2 more F at 2.93 Å]", "Pd1 and Pd3": "6 F at 1.93 to 2.18 Å [PdF₆ octahedron, uneven bonds, angles 80 to 100°]", "Pd2": "6 F (2 at 2.14, 2 at 2.16 and 2 at 2.20 Å) [PdF₆ octahedron, angles 75 to 105°]", "F1": "1 Pd at 2.14 Å, 1 Ca at 2.19 Å and 2 Rb at 2.85 and 3.12 Å", "F2": "1 Pd at 1.93 Å and 2 Rb at 2.80 and 2.82 Å", "F3": "1 Pd at 1.94 Å, 1 Ca at 2.37 Å and 1 Rb at 2.99 Å", "F4": "2 Pd at 2.15 and 2.18 Å, 1 Ca at 2.36 Å and 1 Rb at 3.59 Å", "F5": "2 Pd at 1.98 and 2.20 Å (130° apart) and 2 Rb at 3.04 and 3.12 Å", "F6": "2 Pd at 2.00 and 2.16 Å (126° apart) and 1 Rb at 3.15 Å"}, "shortest_distances_of_other_pairs_Å": {"Ca–Pd": 3.5, "Pd–Pd": 3.7, "Rb–Pd": 3.97}, "lowest_mixture_of_other_formulas": [{"formula": "Rb2PdF6", "space_group": "Fm-3m", "share_of_atoms": 0.5, "formation_energy_eV_per_atom": -2.34, "structure_is_from": "the Materials Project"}, {"formula": "PdF2", "space_group": "Pa-3", "share_of_atoms": 0.333, "formation_energy_eV_per_atom": -1.412, "structure_is_from": "the Materials Project"}, {"formula": "CaF2", "space_group": "Fm-3m", "share_of_atoms": 0.167, "formation_energy_eV_per_atom": -4.245, "structure_is_from": "the Materials Project"}], "energy_above_that_mixture_meV_per_atom": 43}, "notes_on_the_results": {"notes": ["The crystal's relaxation began in space group R-3m with 18 atoms in the primitive cell, and didn't keep that symmetry.", "Through its 6 F, Ca shares edges with 2 Pd, and corners with 4 Pd. Through its 6 F, Pd1 shares edges with 2 Ca, and corners with 4 Pd (Pd–F–Pd 128 to 130°). Through their 6 F, Pd2 and Pd3 each share corners with 2 Ca and 4 Pd (Pd–F–Pd 126 to 130°). That count leaves out Rb.", "The PdF₂ in the mixture lies 2 meV per atom below its usual form, which is in space group P4_2/mnm (COD 2310524).", "The magnetic order is undecided, since the lowest states are too close to rank with confidence.", "Without a U, the gap in r²SCAN of a compound with moments on an open d shell can be several times too narrow."]}, "run_times": {"relaxation_and_ground_state": ["The learned potential PET-MAD, first guess at the structure, which DFT may not use (18 atoms): 14 s on 4 vCPUs (Intel Xeon).", "r²SCAN single point, 11 runs (18 atoms): from 16 s (80 k-points, light settings) to 47 s (96 k-points, spin-polarised, light settings) on 4 vCPUs (Intel Xeon), summing to 5.2 min.", "r²SCAN single point, 22 runs (spin-polarised): from 11 s (36 atoms, 49 k-points, light settings) to 2.3 min (36 atoms, 200 k-points) on 16 vCPUs, summing to 15 min.", "r²SCAN relaxation, 17 runs (spin-polarised): from 18 s (18 atoms, 5×5×5 k-mesh, 2 steps) to 13 min (36 atoms, 60 k-points, 23 steps) on 16 vCPUs, summing to 36 min.", "r²SCAN single point, 20 runs (spin-polarised): from 21 s (18 atoms, 32 k-points, light settings) to 5.8 min (36 atoms, 18 k-points) on 4 vCPUs (Intel Xeon), summing to 30 min.", "r²SCAN single point (36 atoms, 96 k-points, spin-polarised): 4.9 min on 16 vCPUs (Intel Xeon).", "r²SCAN relaxation, 8 runs (spin-polarised): from 26 s (18 atoms, 7×7×7 k-mesh, 4 steps) to 6.3 min (36 atoms, 75 k-points, 2 steps) on 16 vCPUs (Intel Xeon), summing to 20 min.", "r²SCAN relaxation, 5 runs (18 atoms, spin-polarised): from 73 s (5×5×5 k-mesh, 8 steps) to 15 min (5×5×5 k-mesh, 11 steps) on 4 vCPUs (Intel Xeon), summing to 29 min.", "r²SCAN single point, 4 runs (spin-polarised, light settings): from 82 s to 2.4 min (both of those: 18 atoms, 32 k-points) on 4 vCPUs (Intel Xeon), summing to 7.2 min.", "r²SCAN single point with band energies, 2 runs (36 atoms, 64 k-points, spin-polarised): 82 s (bands at 46 k-points) and 3.9 min (bands at 89 k-points) on 16 vCPUs (Intel Xeon).", "Together these used 26 vCPU-hours."]}}